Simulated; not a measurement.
{"formula": "ZrNiRhIr", "space_group": "Pmmm", "property": "magnetic ground state among collinear orders", "method": {"name": "r²SCAN", "program": "dft", "known_error": "On metals of V to Ni other than oxides and halides in our tests, it told rightly whether a magnet has a net moment or is an antiferromagnet in 82 of 96, made strong magnets' net moments 14% too large on average, and gave moments to 13 of 22 that have no magnetic order. Its competing phases and elements may have used any of our builds. Put on one zero, their energies agreed within 0.13 meV per atom in nine of ten, but about one magnetic run in fifty ended in another state."}, "notes": ["The moments are spins alone, and a site's is that within a sphere whose radius is about 0.4 of its atom's shortest bond.", "The values with spin–orbit coupling rest on a further run, with no atom moved and the spins started along c. All the others leave it out.", "The polarisation is averaged over about 0.1 eV.", "Moments that are too large can reverse the polarisation's sign, as they do in iron.", "In our tests r²SCAN made most magnetic metals' net moments too large, a few by over half. A weak moment can be several times too large, and even a large one may not be real."], "caution": "Some of these results are doubtful; see the notes after them.", "structure": {"cell": {"a": 3.784, "b": 3.908, "c": 3.951}, "sites": [["Zr", "1a", 0, 0, 0], ["Ni", "1g", 0, 0.5, 0.5], ["Rh", "1f", 0.5, 0.5, 0], ["Ir", "1d", 0.5, 0, 0.5]], "relaxed_in": "r²SCAN", "starting_structure": "a calculated one from the Alexandria database"}, "values": {"magnetic_order": "ferromagnetic", "kind_of_order_is_decided_in_this_method": false, "net_moment_μB_per_formula_unit": 0.58, "magnetisation_T": 0.12, "site_moments_μB": {"Zr": -0.05, "Ni": 0.39, "Rh": 0.2, "Ir": 0.13}, "spin_polarisation_at_fermi_level_percent": 23, "with_spin_orbit": {"sizes_of_spin_moments_μB": {"Ni": 0.34, "Rh": 0.18}, "net_spin_moment_μB_per_formula_unit": 0.51}, "without_it_on_the_same_k_points": {"sizes_of_spin_moments_μB": {"Ni": 0.39, "Rh": 0.2}, "net_spin_moment_μB_per_formula_unit": 0.58}, "list_of_orders": [{"order": "parallel spins", "energy_meV_per_magnetic_atom": 0}, {"order": "spins opposed in all of the Ni–Ni pairs at 3.78 Å (no moment on Rh)", "energy_meV_per_magnetic_atom": 3.3}, {"order": "no moments", "energy_meV_per_magnetic_atom": 5.1}]}, "ground_state": {"method": "r²SCAN", "program": "dft", "energy_above_hull_meV_per_atom": 16}, "notes_on_the_results": {"notes": ["By their coarse meshes of k-points, the list's energies can be several meV off.", "The magnetic order is undecided, since the lowest states are too close to rank with confidence. One of them has opposed spins and no net moment, and the values are for another. DFT often gives a metal weak moments that the real one lacks, so this one's may not be real.", "This is the lowest state found from 11 collinear starts. The list's distances and energies, per Ni or Rh atom, are from rougher runs with fewer k-points, on the structure relaxed from parallel spins. With the two compared states relaxed and with the full k-points, the best other state lies 3.5 meV per Ni or Rh atom higher."]}}